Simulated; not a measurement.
{"formula": "Cu2IrGa", "space_group": "P4/mmm", "property": "Mössbauer parameters", "of": {"nucleus": "193Ir"}, "method": {"name": "r²SCAN", "program": "dft", "known_error": "These runs use's own PAW data, which differ from the ground state's."}, "notes": ["Spin–orbit coupling is left out, which can move the gradients at and beside Ir. In our tests it moved some heavy elements' by next to nothing, and Bi's in Bi₂Se₃ by over half."], "structure": {"cell": {"a": 3.635, "c": 3.875}, "sites": [["Cu", "2e", 0, 0.5, 0.5], ["Ir", "1a", 0, 0, 0], ["Ga", "1c", 0.5, 0.5, 0]], "relaxed_in": "r²SCAN", "starting_structure": "a calculated one from the Alexandria database"}, "values": {"sites": {"Ir": {"isomer_shift_mm_per_s": -0.8, "quadrupole_splitting_mm_per_s": -2.81, "Vzz_1e21_V_per_m2": -18.2, "asymmetry": 0, "Vzz_axis": "along c"}}}, "ground_state": {"method": "r²SCAN", "program": "dft", "energy_above_hull_meV_per_atom": 15, "magnetic_order": "none"}, "notes_on_the_results": {"notes": ["The parameters are for atoms at rest. Velocities are for the γ ray of 73 keV. The splitting has the sign of eQVzz, for the ground level's tabulated quadrupole moment Q of +751 mb (Stone, IAEA, INDC(NDS)-0833, 2021).", "By Löwdin's projections in the DFT code, Ir's d orbitals hold 8.29 electrons, and dxy + dx²−y² − (dxz + dyz)/2 − dz² is −0.13, with z along the axis of Vzz. These counts move charge from anions to cations, so they compare only between sites with like neighbours, and to about 0.03 electron. A positive imbalance makes Vzz more positive, but uneven p orbitals, which aren't counted, often outweigh it.", "The isomer shift is against Ir metal, from the density at the nucleus by a straight line that is fitted to the measured shifts of 7 sites. So few sites make the known error itself unsure, and five of them are complex ions, which we calculated in salts of our own choice."]}, "run_times": {"this_property": ["r²SCAN single point with electric field gradients (4 atoms, 19,360 k-points): 51 s on 4 vCPUs (Intel Xeon).", "r²SCAN single point with electric field gradients on a coarser k-mesh as a check (4 atoms, 7,680 k-points): 26 s on 4 vCPUs (Intel Xeon).", "r²SCAN single point (4 atoms, 3,888 k-points): 25 s on 4 vCPUs (AMD EPYC).", "Together these used 6.8 vCPU-minutes."]}}